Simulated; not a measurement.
{"formula": "Ca2ZnSn", "space_group": "Amm2", "property": "Bader charges", "method": {"name": "r²SCAN, with Bader's analysis of the density", "program": "our DFT code", "known_error": "In our tests on over 100 crystals, our DFT code's and VASP's mean charges of an element differed by 0.01 e in the median, and by about 0.3 e at most, in perchlorates, where our DFT code's match a calculation with all the electrons."}, "notes": ["A Bader charge is not an oxidation state: in a salt it's usually smaller, and in an alloy it also counts how the atoms share the space.", "Our own script averages the atoms' charges, and gives any maximum of the density on a bond between two like atoms of a non-metal or metalloid to those atoms.", "Electrons between the atoms, as in an electride, count as an atom's unless the density has a maximum there.", "The values leave out spin–orbit coupling."], "caution": "The crystal's structure or ground state is in some doubt; see the notes after the results.", "structure": {"cell": {"a": 4.456, "b": 4.551, "c": 11.294}, "sites": [["Ca", "2a", 0, 0, 0], ["Ca", "2b", 0.5, 0, 0.2819], ["Zn", "2a", 0, 0, 0.7091], ["Sn", "2b", 0.5, 0, 0.5721]], "relaxed_in": "r²SCAN", "starting_structure": "a calculated one from the Open Quantum Materials Database"}, "values": {"mean_charges_e": {"Ca": 1.36, "Zn": -1.07, "Sn": -1.65}, "mean_basin_volumes_Å3": {"Ca": 16.7, "Zn": 35.6, "Sn": 45.6}}, "ground_state": {"method": "r²SCAN", "program": "our DFT code", "energy_above_hull_meV_per_atom": 98, "magnetic_order": "none"}, "notes_on_the_results": {"notes": ["The remaining notes are on the crystal's structure and ground state.", "Another structure of this formula, one from the Materials Project in space group Fm-3m, lies 33 meV per atom below the crystal."]}, "run_times": {"this_property": ["Our DFT code, r²SCAN single point with Bader charges (4 atoms, 1,944 k-points): 68 s on 4 vCPUs (Intel Xeon)."]}}